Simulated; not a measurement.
{"formula": "RbBi3O4Cl2", "space_group": "Amm2", "property": "refractive index and optical absorption", "method": {"name": "r²SCAN by independent particles, moved to HSE06's gap, without excitons, local fields, phonons or spin–orbit coupling", "program": "dft", "known_error": "In our tests on 54 crystals with direct gaps over 1.2 eV, it missed the refractive index measured below the gap by 3% on average, while Abbe numbers were about a quarter too high, and absorption near the edge was often only half the measured."}, "notes": ["If p, d or f levels of Bi form a band edge, spin–orbit coupling mixes them, which can brighten a weak or forbidden transition, though not one that parity forbids, and can shrink the spread between polarisations.", "The onsets share the error of HSE06's gap. In our tests on 56 compounds of Tl, Pb or Bi, HSE06 without spin–orbit coupling missed the measured gap by 0.5 eV on average, and was usually too wide.", "The remaining notes are on the crystal's structure and ground state.", "With spin–orbit coupling a gap in r²SCAN is usually too narrow, so it needn't be nearer the real one than the gap without."], "caution": "Some of these results are doubtful; see the notes after them.", "structure": {"cell": {"a": 5.587, "b": 5.567, "c": 13.299}, "sites": [["Rb", "2a", 0, 0, 0], ["Bi", "2a", 0, 0, 0.2743], ["Bi", "2b", 0.5, 0, 0.4384], ["Bi", "2b", 0.5, 0, 0.7716], ["O", "8f", 0.2618, 0.2386, 0.3546], ["Cl", "2a", 0, 0, 0.6397], ["Cl", "2b", 0.5, 0, 0.1258]], "relaxed_in": "r²SCAN", "starting_structure": "a calculated one, made by putting other elements into a structure from the Materials Project or the Crystallography Open Database and relaxing it with the learned potential PET-OMat"}, "values": {"refractive_index_at_long_wavelengths": 2.09, "electronic_permittivity": 4.38, "refractive_index_at_589_nm": 2.16, "refractive_index_at_589_nm_by_polarisation": {"along a": 2.21, "along b": 2.21, "along c": 2.06}, "birefringence_at_long_wavelengths": 0.14, "birefringence_at_589_nm": 0.158, "abbe_number": 22, "onset_of_direct_absorption_at_1_per_μm_eV": 3.82, "onset_above_band_gap_eV": 0.26, "onset_of_direct_absorption_at_10_per_μm_eV": 4.6, "direct_absorption_at_589_nm_per_μm": 0, "efficiency_of_an_ideal_solar_cell_0.5_μm_thick_by_direct_absorption_percent": 0.3}, "ground_state": {"method": "r²SCAN", "program": "dft", "energy_above_hull_meV_per_atom": 17, "magnetic_order": "none"}, "notes_on_the_results": {"notes": ["Every transition is moved up by 0.64 eV, which makes the least direct gap 3.69 eV, as in HSE06. The band gap in HSE06 is 3.56 eV, and without phonons nothing is absorbed between the two.", "The transition across r²SCAN's least direct gap, at Γ, is forbidden or nearly so: its Kane energy 2|p|²/m is under 0.01 eV. The first transition at that point whose mean Kane energy is 1 eV or more lies 0.91 eV higher.", "Some polarisation reaches 1 per μm at 3.75 eV, and at 4.27 eV all of them do, a spread of 0.52 eV. By axis, it is first reached at 4.27 eV along a, 4.13 eV along b and 3.75 eV along c.", "Up to 11 eV, the mean ε₂, smoothed by 0.1 eV, has peaks of 6.5 at 6.3 eV and 6.3 at 7.7 eV.", "Spin–orbit coupling, which is left out, narrows the least direct gap by 0.30 eV, and may move the onsets by as much. A solar cell's efficiency could be far from this one.", "The remaining notes are on the crystal's structure and ground state.", "Without spin–orbit coupling, a wide gap in r²SCAN of an oxide of Bi is typically within about 10% of the measured edge of absorption."]}, "run_times": {"this_property": ["HSE06 single point with band energies (10 atoms, 48 k-points, bands at 1 k-point): 13 s on 16 vCPUs (Intel Xeon).", "r²SCAN single point with independent-particle optics (10 atoms, 96 k-points, 48-point k-mesh for the optics, 86 bands, k·p interpolation between the k-points): 55 s on 4 vCPUs (Intel Xeon).", "r²SCAN single point with independent-particle optics (10 atoms, 96 k-points, 1 k-point for the optics, 19 empty bands): 30 s on 4 vCPUs (Intel Xeon).", "Together these used 9.1 vCPU-minutes."]}}